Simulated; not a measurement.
{"formula": "CuNb3O8", "space_group": "P2_1/c", "property": "point defect", "of": {"defect": "Cl on O's site", "site": ["O", "4e", 0.1475, 0.0734, 0.4527]}, "method": {"name": "HSE06 supercell at one k-point, with the atoms held where r²SCAN left them after a search in PBEsol, and corrected for its size", "program": "VASP 6.6.1, with our DFT code for the band gap and the permittivities, our DFT code for the step to the valence-band top, and pydefect 0.10.1 for the correction", "known_error": "Twenty donors' levels were 0.13 eV from measured ones on average, but the eight deeper than 0.1 eV were 0.3 off and the worst 1.2. Any check of this hybrid's levels against measurement, here or in the notes, used r²SCAN's step from the supercell's highest filled level to the valence-band top. None was repeated with the hybrid's own step, which is used here. That step is calculated in our DFT code, and is taken to be the same in VASP."}, "notes": ["Only the nearest neighbours are listed, so longer bonds may be left out.", "The remaining notes are on the crystal's structure and ground state.", "r²SCAN binds monovalent Cu in oxides too weakly against divalent Cu and the metal, by about 0.1 eV for each Cu atom in our test against measurement. So it makes Cu₂O unstable against CuO and Cu, though the real one is stable.", "r²SCAN puts Cu's and Ag's filled d levels too high, so such a compound's gap is typically 0.8 to 1.5 eV too narrow, and can close."], "caution": "Some of these results are doubtful; see the notes after them.", "structure": {"cell": {"a": 7.523, "b": 5.047, "c": 15.314, "beta": 107.35}, "sites": [["Cu", "4e", 0.2409, 0.244, 0.0801], ["Nb", "4e", 0.0164, 0.7448, 0.1645], ["Nb", "4e", 0.2478, 0.7494, 0.4242], ["Nb", "4e", 0.4911, 0.2378, 0.3324], ["O", "4e", 0.0032, 0.0692, 0.0987], ["O", "4e", 0.0849, 0.581, 0.7844], ["O", "4e", 0.1475, 0.0734, 0.4527], ["O", "4e", 0.2349, 0.6025, 0.1549], ["O", "4e", 0.2782, 0.0781, 0.8452], ["O", "4e", 0.3507, 0.6028, 0.5387], ["O", "4e", 0.416, 0.0724, 0.2182], ["O", "4e", 0.4585, 0.5737, 0.8995]], "relaxed_in": "r²SCAN", "starting_structure": "a calculated one from the Materials Project"}, "values": {"host_band_gap_eV": 1.77, "stable_charges": [1, 0], "further_charges_may_be_stable": true, "transition_levels": [{"charges": "+1/0", "above_valence_band_eV": 1.27, "below_conduction_band_eV": 0.51}]}, "ground_state": {"method": "r²SCAN", "program": "our DFT code", "energy_above_hull_meV_per_atom": 18, "magnetic_order": "none"}, "notes_on_the_results": {"notes": ["Charges from +1 to −1 were calculated, in a supercell of 96 atoms whose images lie 9.1 Å apart. There, at one mean-value k-point, away from Γ, VASP relaxed twelve defect structures with PBEsol, and then, with r²SCAN, the best at each charge that the defect held. A relaxation stops, often at its first step in the second functional, once it is predicted to gain under 4 meV more in the first or 8 meV in the second, and that gain is counted. One that runs out of steps may have up to 50 meV left. The size correction (after Kumagai and Oba) uses a static permittivity of 28 to 54 by axis. Of three sites it is on the one that is lowest at a charge of +1, by 0.16 and 0.65 eV in PBEsol. Its other charges were started only there, and on another site its levels may differ. Of the eight sites that O has, only three were calculated.", "VASP then ran HSE06 on three of the defect's structures and on the perfect cell, with the atoms held. Those are the states that were stable in r²SCAN or might become so, and the hybrid hasn't tested any other charge. The valence-band top is the perfect cell's highest level, moved by HSE06's own step from its k-point to the true top, and the gap of 1.8 eV is HSE06's by our DFT code. The step from the perfect cell's highest filled level to the valence-band top is −0.06 eV, by two HSE06 runs in our DFT code on r²SCAN's structures: the perfect supercell at its one k-point, and the crystal's own cell on a k-mesh. Having only one k-point shifts that level, usually downwards through the exact exchange, and counting the step from it cancels that error. Here that level has come out above the true top, so the step is below zero.", "As the Fermi level rises through the gap, the defect's charge goes from +1 to 0. (+1/0) lies 1.27 eV above the valence-band top and 0.51 eV below the conduction-band bottom. No negative state was found to be stable in the gap (but no starting structure put a second electron into the first one's distortion).", "Counting from the valence-band top, the study from r²SCAN's energies, in the same gap, has (+1/0) at 1.43 eV. That study's energy at a charge of 0 isn't plain r²SCAN's, whose self-interaction tends to spread a carrier. The trapped electron's energy is taken from its orbital, as calculated in the same structure without that carrier. Not all of that study's levels are settled. That study's figures are by VASP.", "At a charge of +1, it has 1 Cu at 2.21 Å and 2 Nb at 2.42 to 2.49 Å, where O had 2 Nb at 1.91 to 2.04 Å and 1 Cu at 2.08 Å, and lies 0.4 Å off the site. At a charge of 0, with one unpaired electron and 48% of the atoms' spin on one Nb, it has 1 Cu at 2.20 Å and 2 Nb at 2.45 to 2.50 Å, where O had 2 Nb at 1.91 to 2.04 Å and 1 Cu at 2.08 Å, and lies 0.4 Å off the site.", "At a charge of 0, HSE06 leaves a force of 0.8 eV/Å, net of any in the perfect cell, on an atom, so that state might gain up to some tenths of an eV by relaxing. With self-interaction taken out, the study in r²SCAN traps an electron 0.35 eV from the conduction-band bottom, at a charge of 0. Methods can differ by half an eV or more on such a carrier, even on one structure.", "At a charge of −1 the extra electrons spread widely from each of the search's usual starting structures that settled in PBEsol, whose conduction band lies too low. A DX centre isn't ruled out."]}, "run_times": {"this_property": ["Our DFT code, r²SCAN single point (48 atoms, 18 k-points): 26 s on 4 vCPUs (AMD EPYC).", "Our DFT code, HSE06 single point with band energies (48 atoms, 32 k-points, bands at 2 k-points): 9.2 min on 32 vCPUs (AMD EPYC).", "Our DFT code, r²SCAN single point with band energies (48 atoms, 36 k-points, bands at 4 k-points): 18 s on 16 vCPUs (AMD EPYC).", "Our DFT code, r²SCAN DFPT Γ-point phonons, permittivity and Born charges with their ground state (48 atoms, 48 k-points, further k-points of its own for the field's response): 11 min on 16 vCPUs (AMD EPYC).", "pydefect, finite-size charge corrections, 15 runs: 2 to 5 s each on 4 vCPUs, summing to 34 s.", "Our DFT code, HSE06 single point of the perfect supercell for the step to the valence-band top (96 atoms, 1 k-point): 34 s on 16 vCPUs (Intel Xeon).", "Our DFT code, HSE06 single point with band edges for the step to the valence-band top (48 atoms, 40 k-points): 2.0 min on 16 vCPUs (Intel Xeon).", "Its runs, timed or not, include those on the perfect crystal, and the semilocal search for the defect's structures."]}}